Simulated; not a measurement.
{"step": "Si3H8* → SiH3SiH2SiH2* + H*", "face": "IrSi(011)", "about": "Part of a network of reactions for the thermal atomic layer deposition of IrSi on itself. The slab was cut from the crystal at rev-vdW-DF2's lattice (a = 5.556, b = 3.295, c = 6.265 Å), and is 7.4 Å thick, with its lowest 50% of atoms held and Si outermost. In rev-vdW-DF2 it had the lowest surface energy, by only 1 to 3%, of 38 endings of 9 low-index faces that aren't polar, each in its smallest cell, at chemical potentials midway between those of the film's equilibria with its two neighbouring solids. In rev-vdW-DF2's tests of this slab with Cl, CO and an adatom, a finer k-mesh than the energies' moved an energy of adsorption by up to 0.03 eV (1.6%), and more held layers by 0.07 eV (4.1%), where the percentages are of those energies' mean size.", "method": "Plane-wave PAW DFT in our DFT code. rev-vdW-DF2 made the structures and vibrations, from starts that learned potentials proposed, and r²SCAN+rVV10, optB88-vdW and RPBE are single points on those structures. optB88-vdW is close kin to rev-vdW-DF2, so their agreement shows little, and RPBE has no dispersion, so it binds large fragments too weakly. A star marks what is adsorbed. Each fragment is alone in its cell on a clean face, where a film that grows is crowded and rough. Energies are electronic, with no zero-point energy unless they say so. The slab is Ir48Si48, with its lowest 48 atoms held, in a cell of 1.57 nm² by 25 Å, with a dipole correction. Its k-mesh is 2×2 shifted for structures and 2×2 shifted for energies, which are extrapolated from a Gaussian smearing of 0.2 eV. Each energy had a search for lower electronic states. rev-vdW-DF2's also tested for a magnet, and the other methods have spin only where it found one. Wavenumbers are with the slab held still, so by the reduced mass the stretch of a bond to one of its atoms is too low, by up to about half where that atom is much the lighter. Reactants and products are each at their lowest found, and apart, from runs that aren't among those timed here. For a metal complex that any cycle doses, a whole silane, H2, O2, O3 and N2O, that is only among the forms in which it lands from the gas. Free molecules and solids were relaxed in rev-vdW-DF2 too, in cells and meshes of their own, and each method has one cutoff for them and the slab. Atoms count as bonded within 1.22 times the sum of their covalent radii plus 0.1 Å, and hollows of different stacking aren't told apart.", "search": "The learned potential PET-MAD began 18 scans and 40 guesses with the bonds half made, and refined the lowest, which it also tried at 24 other places. Another learned potential climbed from 32 copies of the lowest tops. DFT tried 3 of the lowest paths, and a lower one may exist. Moves between sites and conformers are taken to be faster than the step. One calculator jumped between all these structures, which is the likely cause of any warning on its trajectory's energy.", "known_errors": ["Against 15 barriers of small molecules on Ru, Rh, Ir and NiAl, derived from measurements (three are those of functionals that match molecular beams, one of them RPBE), the mean absolute error was 0.41 eV (46% of the mean size) in rev-vdW-DF2, 0.50 (55%) in r²SCAN+rVV10, 0.35 (39%) in optB88-vdW and 0.16 (18%) in RPBE. On average rev-vdW-DF2 put the 7 from the gas 0.56 eV (77%) too low, the 5 splittings on the surface 0.29 eV (31%) too low and the 3 recombinations 0.28 eV (22%) too high. In rev-vdW-DF2, 29 differences between them of over 0.2 eV (0.87 on average) were 58% off, and 86% had the right sign. So rev-vdW-DF2 missed our pass mark (0.2 eV and 25%, with differences under 50% off and 85% right in sign). RPBE met it. Trends between faces are barely tested. No measured case had a halogen, a precursor or a large ligand, or was on Mo or a silicide.", "A random 162 steps were searched again on PET-MAD alone, about three times as hard and from another seed. In rev-vdW-DF2 its top was over 0.1 eV lower (about 14% of a typical barrier) in 24, and that much higher in 11. Only 10 of the lower ones were converged saddles that lead to the products, and those were at most 0.5 eV lower.", "As a test of the program alone, VASP made r²SCAN+rVV10 single points on the same structures for 1099 steps of smaller fragments without spin. Its barriers differed from our DFT code's by a mean 0.004 eV (0.6% of their mean size), and by at most 0.03."], "outcome": "In DFT a rough band between a minimum of the reactants and one of the products showed no saddle above both, so the top is the highest minimum on it.", "top_above_the_reactants_eV": {"rev-vdW-DF2": -0.01, "r²SCAN+rVV10": -0.04, "optB88-vdW": 0.03, "RPBE": -0.02, "range": "0.07 eV, of values near zero (0.07 eV without RPBE)"}, "top_above_the_free_molecule_eV": {"rev-vdW-DF2": -0.6, "r²SCAN+rVV10": -0.74, "optB88-vdW": -0.6, "RPBE": 0.4, "range": "1.14 eV, 195% of their mean size (0.14 eV without RPBE)", "signs": "differ, but only by RPBE's"}, "reaction_energy_eV": {"rev-vdW-DF2": -2.12, "r²SCAN+rVV10": -2.53, "optB88-vdW": -1.85, "RPBE": -1.82, "range": "0.71 eV, 34% of their mean size (0.68 eV without RPBE)", "signs": "agree"}, "rates": {"about": "By transition-state theory, at kT/h over the highest in free energy of the top and the two sides, with no tunnelling, diffusion or count of equivalent paths. Where two fragments meet, a constant is per site, and is to be multiplied by both coverages. The adsorbate's atoms vibrate harmonically on a rigid slab, with imaginary modes and those under 50 cm⁻¹ raised to that, which understates the entropy of what is loosely bound.", "°C": [200, 300, 400], "forward": "In every method its free energy only falls, so it's at the theory's ceiling of kT/h, about 1e13 per s.", "backward": {"rev-vdW-DF2_zero_point_change_to_the_top_eV": -0.04, "rev-vdW-DF2_prefactor_over_the_top_at_300_°C_per_s": "1.8e+15", "log10_rate_constant_per_s": {"rev-vdW-DF2": [-7.4, -3.4, -0.6], "r²SCAN+rVV10": [-11.8, -7.0, -3.6], "optB88-vdW": [-4.5, -1.0, 1.5], "RPBE": [-4.2, -0.7, 1.7], "range": [7.6, 6.3, 5.3], "range_without_RPBE": [7.3, 6.0, 5.1]}}, "from_the_gas": {"about": "Of an ideal gas that is trapped at every collision, and then either leaves or takes this step, on 15 sites a nm².", "collisions_per_site_and_s_at_10_Pa": [8400.0, 7600.0, 7000.0], "log10_chance_per_collision": {"rev-vdW-DF2": [0.0, 0.0, -0.1], "r²SCAN+rVV10": [0.0, 0.0, 0.0], "optB88-vdW": [0.0, 0.0, 0.0], "RPBE": [-8.6, -7.6, -6.9], "range": [8.6, 7.6, 6.9], "range_without_RPBE": [0.0, 0.0, 0.1]}}}, "in_rev-vdW-DF2": {"apart": {"Si3H8*": "H to 1 Ir", "H*": "H to 1 Ir", "SiH3SiH2SiH2*": "Si to 2 Ir; Si to 1 Ir and 1 Si; H to 1 Si"}, "along_the_path": {"before": {"eV_against_the_top_on_the_structures_mesh": 0.0, "parting_Si1–H3_Å": 1.49, "bonded": "H to 1 Ir"}, "top": {"eV_against_the_top_on_the_structures_mesh": 0.0, "parting_Si1–H3_Å": 1.49, "bonded": "H to 1 Ir"}, "after": {"eV_against_the_top_on_the_structures_mesh": -0.6, "parting_Si1–H3_Å": 2.15, "bonded": "Si to 1 Ir and 1 Si; H to 1 Ir; H to 1 Si"}}, "at_the_top": {"bonds_to_the_slab_Å": {"H6–Ir(s)": [1.87]}, "own_bonds_Å": {"Si1–H2": 1.5, "Si1–H3": 1.49, "Si1–H4": 1.51, "Si1–Si5": 2.35, "Si5–H6": 1.56, "Si5–H7": 1.5, "Si5–Si8": 2.34, "Si8–H9": 1.49, "Si8–H10": 1.52, "Si8–H11": 1.49}, "bader_charge_e": 0.04, "bader_charges_e": {"Si1": 1.96, "Si5": 1.16, "Si8": 1.92}, "work_function_eV": {"clean": 4.95, "with_it": 4.5}, "d_band_centre_of_the_bonded_atoms_when_clean_eV": -2.14, "largest_move_of_a_slab_atom_Å": 0.14, "wavenumbers_cm-1": "32 40 56 59 73 101 116 164 173 295 369 412 434 461 491 533 664 748 781 826 847 863 879 896 900 1701 1948 2049 2128 2132 2146 2156 2171", "structure_Å": "Si1 0.00 0.00 3.23; H2 -0.18 0.31 4.68; H3 -0.57 -1.34 2.92; H4 -0.75 1.03 2.43; Si5 2.28 0.06 2.65; H6 2.27 0.37 1.12; H7 2.98 1.22 3.30; Si8 3.31 -1.97 3.22; H9 2.34 -3.09 3.24; H10 4.34 -2.30 2.15; H11 4.02 -1.87 4.53; Ir(s) 3.26 0.21 -0.46"}}, "notes": ["Si3H8* is taken as it lands from the gas, with no full bond from its Si to the slab. A form with one may be much lower, and may be the one in which it lands on another face.", "In RPBE the reactant lies above the free molecule at this structure, so that method's rates here mean little.", "In r²SCAN+rVV10 the top lies below the reactants or the products, so the barrier is only the rise to the higher of those."], "doubts": ["Some of these results are doubtful; see the notes after them."], "notes_on_the_results": {"doubts": ["On PET-MAD the molecule broke as it landed in 49 of 112 tries, so it probably also has a faster way to split than this one."]}, "run_times": ["a search for a fragment's poses with the learned potential PET-MAD (107 atoms): 722 s on 16 vCPUs (AMD EPYC).", "a search for a step's saddles with the learned potential PET-MAD (107 atoms): 2,216 s on 16 vCPUs (AMD EPYC).", "rev-vdW-DF2 search for a saddle and its ends in our DFT code, with the learned potential PET-MAD choosing the steps, 2 runs (107 atoms): 1,583 to 1,789 s each on 16 vCPUs (AMD EPYC, Intel Xeon).", "rev-vdW-DF2 relaxation of a slab in our DFT code (96 atoms): 55 s on 16 vCPUs (AMD EPYC).", "rev-vdW-DF2 single point on a slab in our DFT code, with a search for lower electronic states, 3 runs (96 to 107 atoms): 29 to 383 s each on 16 vCPUs (AMD EPYC, Intel Xeon).", "r²SCAN+rVV10 single point on a slab in our DFT code, with a search for lower electronic states, 2 runs (96 to 107 atoms): 116 to 167 s each on 16 vCPUs (AMD EPYC).", "optB88-vdW single point on a slab in our DFT code, with a search for lower electronic states, 2 runs (96 to 107 atoms): 31 to 34 s each on 16 vCPUs (AMD EPYC).", "RPBE single point on a slab in our DFT code, with a search for lower electronic states, 2 runs (96 to 107 atoms): 21 to 25 s each on 16 vCPUs (AMD EPYC).", "searches for saddles and their ends with a learned potential, and not DFT (107 atoms): 16 s on one shared H100.", "rev-vdW-DF2 force constants of an adsorbate by finite differences in our DFT code, 2 runs (107 atoms): 683 to 1,964 s each on 16 vCPUs (AMD EPYC, Intel Xeon)."]}